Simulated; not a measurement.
{"title": "Dissociative adsorption, on bare InP(110): SiH₃(NiPr₂) dissociates at its bond to NiPr₂", "sort": "dissociative adsorption", "process": "Steps of this sort occur in chemical vapour and atomic layer deposition. These molecules and this surface are one of many combinations that were calculated for comparison, and need not be a working process.", "equation": "SiH₃(NiPr₂) → SiH₃* + NiPr₂*", "notation": "A star marks what is bound to the surface. NiPr₂ is diisopropylamido.", "surface": "bare InP(110)", "molecules": ["SiH₃(NiPr₂), (diisopropylamino)silane (DIPAS)"], "series": [{"series": "on several surfaces: SiH₃(NiPr₂) dissociates at its bond to NiPr₂", "what_changes": "the surface", "here": "bare InP(110)"}], "method": {"slab": "The slab was cut from the bulk crystal, with 5 atomic layers and a bare, relaxed back. The lowest 2 are held. The cell has r²SCAN+rVV10's own lattice constants. For this record DFT relaxed all but the 24 held atoms of the slab's 60 (In₃₀P₃₀), in a periodic cell of 12.49 by 11.77 Å at 90° (1.47 nm²) that is 27.5 Å high.", "dft": "Plane-wave PAW DFT in our DFT code, with a cutoff of 510 eV (around which the plane waves fade out), a 2×2 mesh of k-points shifted from Γ by 0.5 and 0.5 of a step, Gaussian smearing of 0.01 eV and a dipole correction. Each gas is one molecule in a box, at the same cutoff. Structures were converged on r²SCAN+rVV10's own forces, to 0.03 eV/Å unless a doubt says otherwise, by our optimiser, in which a learned potential only chooses the next point. Each energy is then a single point with a search for lower electronic states, magnetic ones included. The values in HSE06-D3(BJ), rev-vdW-DF2 and RPBE are such single points on r²SCAN+rVV10's structures, and not those methods' own minima or saddles. RPBE has no dispersion term, so can put a state that dispersion binds, as it does a large adsorbed molecule, far too high.", "search": "Paths were searched with the potential PET-MAD (PET-MAD-S 1.6, learned from r²SCAN without spin), with D3(BJ) added. From 2 choices of reacting atoms it relaxed 336 poses with the bonds half made, tried to climb from 53 of them to saddles, and drove the bonds from 30 other starts, and found 32 paths, repeats included. The choices were of these sorts: with the molecule's Si brought to a P atom bonded to three In, and its N to an In atom bonded to three P, across the bond between those; with the molecule's Si brought to a P atom bonded to four In, and its N to an In atom bonded to three P, across the bond between those. A second learned potential made 165 further searches for saddles and relaxed 200 poses of the adsorbed gas. 6 of the lowest paths were then tried in DFT. The record gives one that runs downhill from the gas if there is one, and otherwise the lowest, preferring those without side reactions. Each saddle has a negative curvature in DFT, and was followed down on both sides. A lower path, or another reaction altogether, may exist. Any barrier between the gas and the path's start wasn't searched for in DFT.", "zero_point_terms": "They are harmonic, from the vibrations of 15 atoms at and around the reacting bonds, with all the others held. Each is for r²SCAN+rVV10's own states, and needn't suit a method whose value is between others. None is given for a value whose free molecule isn't wholly among those atoms.", "warnings": "The optimiser's points go through the program's interface for dynamics, which can warn of a trajectory's energy whenever the search jumps to an unrelated structure. A real change of electronic state at a given structure shows against its single point, and is then listed as a doubt."}, "known_errors": ["This sort of step missed our check against measurements. Against 2 measured activation energies of water's and methanol's sticking on Si(001), with zero-point terms added, r²SCAN+rVV10 was off by 0.45 eV on average (123% of their mean size), and too low in each. On the same structures the error was 0.27 eV (74%) in HSE06-D3(BJ), 0.33 eV (92%) in rev-vdW-DF2, 0.15 eV (40%) in RPBE. An apparent activation energy of sticking is only a rough measure of the saddle's energy from the gas. No precursor was checked.", "In 97 random steps of this kind, searched with one potential, a second search with twice the tries found a path more than 0.1 eV lower, or one with no barrier, in 16, where barriers averaged 0.9 eV. Three slower ones hadn't ended, and neither search can find a mechanism that wasn't among its routes.", "On our structures, mostly of non-metals, VASP's single points repeated 133 of r²SCAN+rVV10's barriers to 0.008 eV on average (1% of their mean size), and 159 reaction energies to 0.012 eV (1%). A finer k-mesh moved such values by under 0.01 eV on average (under 1%), and by 0.17 eV at most.", "Energies are electronic ones, extrapolated to no smearing, with no zero-point, thermal or entropy terms and no spin–orbit coupling. They hold for this slab and coverage, and the slab's size wasn't varied for this case."], "doubts": ["Some of these results are doubtful; see the notes after them."], "reacting_bonds": {"site_and_mechanism": "with the molecule's Si brought to a P atom bonded to three In, and its N to an In atom bonded to three P, across the bond between those", "bonds_to_form": ["Si61–P60", "N68–In50"], "bonds_to_break": ["Si61–N68"], "bonds_free_to_break_or_stay": ["P60–In50"]}, "outcome": "One saddle was found on the path.", "values": [{"quantity": "barrier", "definition": "The energy of the saddle less that of the adsorbed complex. The path itself starts 0.34 eV above the latter, and no barrier between those two was calculated.", "eV": {"r²SCAN+rVV10": 1.18, "HSE06-D3(BJ)": 1.19, "rev-vdW-DF2": 1.17, "RPBE": 1.15}, "agreement": "The slab's 3 methods with dispersion span 0.02 eV, or 2% of r²SCAN+rVV10's value.", "zero_point_term_to_add_eV": {"r²SCAN+rVV10": -0.03}}, {"quantity": "saddle's energy from the gas", "definition": "The energy of the saddle less that of the reactants apart. It's negative where the saddle lies below the gas's level.", "eV": {"r²SCAN+rVV10": 0.31, "HSE06-D3(BJ)": 0.15, "rev-vdW-DF2": 0.47, "RPBE": 1.87}, "agreement": "The slab's 3 methods with dispersion agree on the sign, and span 0.32 eV, or 103% of r²SCAN+rVV10's value. RPBE, without dispersion, has the same sign as r²SCAN+rVV10."}, {"quantity": "reverse barrier", "definition": "The energy of the saddle less that of the path's end.", "eV": {"r²SCAN+rVV10": 0.72, "HSE06-D3(BJ)": 0.78, "rev-vdW-DF2": 0.73, "RPBE": 0.85}, "agreement": "The slab's 3 methods with dispersion span 0.06 eV, or 8% of r²SCAN+rVV10's value.", "zero_point_term_to_add_eV": {"r²SCAN+rVV10": 0.03}}, {"quantity": "largest rise", "definition": "Each method's own largest rise from one state to a later one, between the reactants and the products, among the states that it calculated. In r²SCAN+rVV10 it's from the adsorbed complex to the saddle.", "eV": {"r²SCAN+rVV10": 1.18, "HSE06-D3(BJ)": 1.19, "rev-vdW-DF2": 1.17, "RPBE": 1.87}, "agreement": "The slab's 3 methods with dispersion span 0.02 eV, or 2% of r²SCAN+rVV10's value.", "zero_point_term_to_add_eV": {"r²SCAN+rVV10": -0.03}}, {"quantity": "adsorption energy", "definition": "The energy of the adsorbed complex less that of the reactants apart. It's negative where the gas binds, before it reacts. Only places near the reacting sites were searched.", "eV": {"r²SCAN+rVV10": -0.86, "HSE06-D3(BJ)": -1.04, "rev-vdW-DF2": -0.7, "RPBE": 0.72}, "agreement": "The slab's 3 methods with dispersion agree on the sign, and span 0.34 eV, or 40% of r²SCAN+rVV10's value. RPBE, without dispersion, has the opposite sign to r²SCAN+rVV10."}, {"quantity": "reaction energy", "definition": "The energy of the path's end less that of the reactants apart. It's negative where the step releases energy. The product is the minimum in which this path ends, and may not be the lowest.", "eV": {"r²SCAN+rVV10": -0.41, "HSE06-D3(BJ)": -0.64, "rev-vdW-DF2": -0.26, "RPBE": 1.02}, "agreement": "The slab's 3 methods with dispersion agree on the sign, and span 0.38 eV, or 93% of r²SCAN+rVV10's value. RPBE, without dispersion, has the opposite sign to r²SCAN+rVV10."}, {"quantity": "reaction energy to the lowest product found", "definition": "The same equation's energy, to the lowest product of a separate search over sites and conformers, which a learned potential proposed and DFT relaxed. No path to that product was calculated. This case's series take this value. Its route or site, before it relaxed: with the molecule's Si brought to a P atom bonded to three In, and its N to an In atom bonded to three P, across the bond between those. In it In50 is bonded to N68, P56, P44 and P60; P60 is bonded to Si61, In54, In37 and In50; Si61 is bonded to H63, H62, H64 and P60; N68 is bonded to C69, C66 and In50.", "eV": {"r²SCAN+rVV10": -0.48, "HSE06-D3(BJ)": -0.75, "rev-vdW-DF2": -0.35, "RPBE": 0.84}, "agreement": "The slab's 3 methods with dispersion agree on the sign, and span 0.40 eV, or 83% of r²SCAN+rVV10's value. RPBE, without dispersion, has the opposite sign to r²SCAN+rVV10."}], "rate_constants": {"about": "log₁₀ of rates in s⁻¹ over one saddle at one site, by harmonic transition-state theory. Each takes its method's energies, and r²SCAN+rVV10's quantum vibrations of the atoms that the zero-point terms cover, with those under 50 cm⁻¹ raised to that. The spread is that of the methods with dispersion. It isn't the whole error, since tunnelling, other paths, anharmonic motion and the other atoms' entropy are left out. None is given where a barrier is too low for the theory, or from a molecule that the method binds by under 3kT. They haven't been checked against measurements, and aren't rates of growth or etching.", "tables": [{"of": "From the adsorbed complex over the saddle. The molecule can desorb instead, so this doesn't rank gases by how readily they react.", "rates": [{"celsius": 100, "log10_per_second": {"r²SCAN+rVV10": -3.0, "HSE06-D3(BJ)": -3.2, "rev-vdW-DF2": -3.0, "RPBE": null}, "spread_in_decades": 0.2}, {"celsius": 200, "log10_per_second": {"r²SCAN+rVV10": 0.2, "HSE06-D3(BJ)": 0.1, "rev-vdW-DF2": 0.3, "RPBE": null}, "spread_in_decades": 0.2}, {"celsius": 300, "log10_per_second": {"r²SCAN+rVV10": 2.4, "HSE06-D3(BJ)": 2.3, "rev-vdW-DF2": 2.4, "RPBE": null}, "spread_in_decades": 0.1}, {"celsius": 400, "log10_per_second": {"r²SCAN+rVV10": 3.9, "HSE06-D3(BJ)": 3.8, "rev-vdW-DF2": 3.9, "RPBE": null}, "spread_in_decades": 0.1}]}, {"of": "Backwards from the path's end over the saddle.", "rates": [{"celsius": 100, "log10_per_second": {"r²SCAN+rVV10": 1.8, "HSE06-D3(BJ)": 1.0, "rev-vdW-DF2": 1.7, "RPBE": 0.0}, "spread_in_decades": 0.8}, {"celsius": 200, "log10_per_second": {"r²SCAN+rVV10": 3.9, "HSE06-D3(BJ)": 3.2, "rev-vdW-DF2": 3.8, "RPBE": 2.4}, "spread_in_decades": 0.7}, {"celsius": 300, "log10_per_second": {"r²SCAN+rVV10": 5.2, "HSE06-D3(BJ)": 4.7, "rev-vdW-DF2": 5.2, "RPBE": 4.1}, "spread_in_decades": 0.5}, {"celsius": 400, "log10_per_second": {"r²SCAN+rVV10": 6.2, "HSE06-D3(BJ)": 5.7, "rev-vdW-DF2": 6.1, "RPBE": 5.2}, "spread_in_decades": 0.5}]}]}, "states": {"about": "All of these are r²SCAN+rVV10's, unless a key names another method. An atom's number is its place in the cell, and a bonded neighbour is any atom within about 1.3 times the sum of the covalent radii, which at a saddle can be a mere contact. Energies count from the surface before the step, with any arriving gas far away. An imaginary wavenumber is from DFT's curvature along a direction that the optimiser's model gave, so its size is a lower limit. Stiff vibrations are the harmonic ones above 1300 cm⁻¹, of the atoms around the reacting bonds alone. A slab's gap and edges are those of the whole thin slab at its k-points, surface states and underside included, so they aren't the material's own. Those points omit Γ, so they can overstate even the slab's gap, and serve only to compare states. Where a molecule has no bound empty level, its LUMO is a state of its box. The dipole is the whole cell's, and is positive where its positive end is on top.", "in_order": [{"state": "the surface before the step", "is": "a minimum", "lengths_Å": {"P60–In50": 2.51}, "bonded_neighbours_Å": {"In50": "P60 2.51, P56 2.51, P44 2.52", "P60": "In50 2.51, In54 2.51, In37 2.57"}, "bader_charges_e": {"In50": 0.87, "P60": -0.82}, "gap_eV": {"r²SCAN+rVV10": 1.87, "HSE06-D3(BJ)": 2.25}, "band_edges_from_the_vacuum_eV": {"r²SCAN+rVV10": {"highest_filled": -5.66, "lowest_empty": -3.79}, "HSE06-D3(BJ)": {"highest_filled": -5.86, "lowest_empty": -3.61}}, "dipole_e_Å": 0.0}, {"state": "the arriving gas", "is": "a molecule of SiC₆H₁₇N", "lengths_Å": {"Si61–N68": 1.72}, "stiff_vibrations_per_cm": [1373, 1407, 2146, 2210, 2216, 3000, 3028], "bonded_neighbours_Å": {"Si61": "H63 1.48, H64 1.48, H62 1.49, N68 1.72", "N68": "C66 1.47, C69 1.47, Si61 1.72"}, "bader_charges_e": {"Si61": 2.9, "N68": -1.54}, "homo_lumo_gap_eV": {"r²SCAN+rVV10": 4.97, "HSE06-D3(BJ)": 5.33}}, {"state": "the adsorbed complex", "is": "a minimum off the path, the lowest that was found with the gas whole, which may lie at another site", "energy_eV": -0.86, "lengths_Å": {"Si61–N68": 1.78, "N68–In52": 2.6, "Si61–In52": 3.28}, "bonded_neighbours_Å": {"In52": "P58 2.53, P56 2.54, P46 2.61, N68 2.60", "Si61": "H63 1.47, H64 1.48, H62 1.48, N68 1.78", "N68": "C69 1.49, C66 1.51, Si61 1.78, In52 2.60"}, "bader_charges_e": {"In52": 0.98, "Si61": 2.86, "N68": -1.47, "sum over the atoms from the gas": 0.02}, "gap_eV": {"r²SCAN+rVV10": 1.87, "HSE06-D3(BJ)": 2.25}, "dipole_e_Å": 0.65, "other_bonds_since_the_reactants": "In52–N68 formed"}, {"state": "the path's start", "is": "a minimum", "energy_eV": -0.52, "lengths_Å": {"Si61–P60": 3.49, "N68–In50": 2.68, "Si61–N68": 1.8, "P60–In50": 2.54}}, {"state": "the saddle", "is": "a saddle", "energy_eV": 0.31, "lengths_Å": {"Si61–P60": 2.53, "N68–In50": 2.34, "Si61–N68": 2.05, "P60–In50": 2.5}, "angles_deg": {"N68–Si61–P60": 84, "In50–P60–Si61": 85, "Si61–N68–In50": 102, "P60–In50–N68": 79}, "imaginary_wavenumber_per_cm": 189, "stiff_vibrations_per_cm": [1309, 1346, 1408, 2010, 2097, 2195, 2983, 3040], "bonded_neighbours_Å": {"In50": "N68 2.34, P60 2.50, P56 2.55, P44 2.57", "P60": "In50 2.50, In54 2.50, In37 2.52, Si61 2.53", "Si61": "H64 1.49, H62 1.50, H63 1.51, N68 2.05, P60 2.53", "N68": "C69 1.49, C66 1.52, Si61 2.05, In50 2.34"}, "bader_charges_e": {"In50": 1.06, "P60": -1.03, "Si61": 2.67, "N68": -1.28, "sum over the atoms from the gas": -0.04}, "gap_eV": {"r²SCAN+rVV10": 1.77, "HSE06-D3(BJ)": 2.21}, "dipole_e_Å": 0.31}, {"state": "the path's end", "is": "a minimum", "energy_eV": -0.41, "lengths_Å": {"Si61–P60": 2.23, "N68–In50": 2.09, "Si61–N68": 4.27, "P60–In50": 2.66}, "stiff_vibrations_per_cm": [1304, 1324, 1394, 2141, 2170, 2224, 2948, 2966], "bonded_neighbours_Å": {"In50": "N68 2.09, P56 2.54, P44 2.63, P60 2.66", "P60": "Si61 2.23, In54 2.54, In37 2.56, In50 2.66", "Si61": "H62 1.48, H64 1.49, H63 1.49, P60 2.23", "N68": "C69 1.46, C66 1.47, In50 2.09"}, "bader_charges_e": {"In50": 1.17, "P60": -1.26, "Si61": 2.64, "N68": -1.19, "sum over the atoms from the gas": 0.04}, "gap_eV": {"r²SCAN+rVV10": 1.15, "HSE06-D3(BJ)": 1.81}, "dipole_e_Å": 0.22}]}, "structures": {"about": "Positions in Å of the reacting groups and the atoms that hold them, with the vacuum along +z. The slab is periodic in its plane, so two bonded atoms may be printed a cell apart. The minima and saddles are r²SCAN+rVV10's.", "the path's start": "In37 2.09 8.79 12.48; P44 4.16 4.47 12.65; In50 4.18 6.29 14.51; In54 0.00 6.33 14.12; P56 6.30 7.67 14.72; P60 2.04 7.64 14.74; Si61 3.74 7.31 17.77; H62 4.22 7.46 19.17; H63 2.28 7.39 17.80; H64 4.35 8.37 16.95; C65 6.59 4.67 16.62; C66 5.77 5.61 17.50; C67 6.04 5.28 18.97; N68 4.30 5.72 17.13; C69 3.43 4.58 17.59; C70 2.05 4.66 16.93; C71 4.01 3.21 17.30; H72 6.58 3.64 16.97; H73 6.24 4.66 15.58; H74 7.63 5.00 16.63; H75 6.15 6.62 17.31; H76 5.72 4.27 19.23; H77 5.57 5.98 19.66; H78 7.12 5.33 19.14; H79 3.30 4.68 18.68; H80 2.14 4.44 15.87; H81 1.56 5.62 17.06; H82 1.41 3.88 17.36; H83 4.89 2.98 17.89; H84 3.26 2.46 17.51; H85 4.27 3.12 16.25", "the saddle": "In37 2.11 8.90 12.46; P44 4.18 4.41 12.59; In50 4.23 6.10 14.52; In54 -0.08 6.28 14.08; P56 6.26 7.62 14.71; P60 2.11 7.43 14.51; Si61 2.52 7.72 16.99; H62 2.26 7.25 18.39; H63 1.26 8.55 16.91; H64 3.63 8.71 16.95; C65 6.09 5.29 17.21; C66 4.95 6.27 17.55; C67 4.82 6.36 19.07; N68 3.66 6.03 16.78; C69 2.87 4.90 17.34; C70 1.51 4.76 16.66; C71 3.60 3.56 17.31; H72 6.12 4.45 17.90; H73 6.03 4.89 16.20; H74 7.04 5.82 17.31; H75 5.27 7.25 17.19; H76 4.53 5.40 19.51; H77 4.10 7.11 19.39; H78 5.80 6.62 19.47; H79 2.66 5.15 18.39; H80 1.62 4.50 15.61; H81 0.91 5.68 16.76; H82 0.95 3.96 17.14; H83 4.40 3.50 18.04; H84 2.89 2.76 17.54; H85 4.02 3.35 16.33", "the path's end": "In37 2.10 8.87 12.34; P44 4.17 4.49 12.64; In50 4.38 6.00 14.78; In54 -0.15 6.26 14.11; P56 6.28 7.69 14.75; P60 2.12 7.36 14.41; Si61 1.92 8.89 16.02; H62 1.71 8.28 17.35; H63 0.78 9.81 15.73; H64 3.16 9.71 16.04; C65 6.76 4.69 17.12; C66 5.65 5.69 17.47; C67 5.53 5.84 18.99; N68 4.36 5.48 16.81; C69 3.41 4.57 17.45; C70 2.05 4.67 16.77; C71 3.87 3.11 17.54; H72 6.60 3.70 17.55; H73 6.81 4.54 16.03; H74 7.73 5.06 17.47; H75 6.00 6.67 17.11; H76 5.27 4.90 19.48; H77 4.77 6.58 19.25; H78 6.48 6.17 19.40; H79 3.26 4.93 18.48; H80 2.13 4.37 15.72; H81 1.67 5.69 16.82; H82 1.34 3.99 17.24; H83 4.73 3.00 18.20; H84 3.07 2.47 17.91; H85 4.17 2.75 16.55"}, "notes_on_the_results": {"doubts": ["Another proposed path, which might be lower, came to nothing in DFT. It reacted in another way first."]}, "run_times": ["search for the step's paths with the learned potential PET-MAD and D3(BJ), 2 runs (85 atoms): 4,423 to 6,418 s each on 16 vCPUs (AMD EPYC).", "first guesses at the step's saddles with the learned potential PET-MAD and D3(BJ), 2 runs (85 atoms): 232 to 331 s each on 16 vCPUs (AMD EPYC).", "searches for saddles and their ends with a learned potential, and not DFT, 6 runs (85 atoms): 10 to 83 s each on one shared H100.", "turning groups about their bonds, with no energies, 2 runs: 2 s each on 4 vCPUs (AMD EPYC, Intel Xeon).", "relaxations with a learned potential, and not DFT, 3 runs (85 atoms): 10 to 56 s each on one shared H100.", "checks of the proposed structures with the learned potential PET-MAD and D3(BJ), 3 runs (85 atoms): 14 to 141 s each on 8 vCPUs (AMD EPYC, Intel Xeon).", "r²SCAN+rVV10 relaxation in our DFT code, with the learned potential PET-MAD choosing the steps, 13 runs (60 to 85 atoms): 50 to 208 s each on 16 vCPUs (AMD EPYC, Intel Xeon).", "r²SCAN+rVV10 single point in our DFT code, with a search for lower electronic states, 16 runs (60 to 85 atoms): 103 to 314 s each on 16 vCPUs (AMD EPYC, Intel Xeon, Intel Xeon 6975P-C).", "r²SCAN+rVV10 relaxation of a molecule in our DFT code, with the learned potential PET-MAD choosing the steps (25 atoms): 37 s on 8 vCPUs (AMD EPYC).", "r²SCAN+rVV10 single point of a molecule in our DFT code, with a search for lower electronic states (25 atoms): 50 s on 8 vCPUs (AMD EPYC).", "r²SCAN+rVV10 search for saddles and their ends in our DFT code, with the learned potential PET-MAD choosing the steps, 2 runs (85 atoms): 6,731 to 11,786 s each on 16 vCPUs (AMD EPYC, Intel Xeon).", "search for the lowest product with the learned potential PET-MAD and D3(BJ) (85 atoms): 336 s on 16 vCPUs (Intel Xeon).", "rev-vdW-DF2 single point of a molecule in our DFT code, with a search for lower electronic states (25 atoms): 27 s on 8 vCPUs (AMD EPYC).", "RPBE single point of a molecule in our DFT code, with a search for lower electronic states (25 atoms): 16 s on 8 vCPUs (AMD EPYC).", "HSE06-D3(BJ) single point of a molecule in our DFT code, with a search for lower electronic states (25 atoms): 13 s on one H200.", "rev-vdW-DF2 single point in our DFT code, with a search for lower electronic states, 3 runs (60 to 85 atoms): 63 to 187 s each on 16 vCPUs (AMD EPYC, Intel Xeon 6975P-C, Intel Xeon Platinum 8488C).", "RPBE single point in our DFT code, with a search for lower electronic states, 3 runs (60 to 85 atoms): 59 to 134 s each on 16 vCPUs (AMD EPYC, AMD EPYC 9755, Intel Xeon 6975P-C).", "HSE06-D3(BJ) single point in our DFT code, with a search for lower electronic states (60 atoms): 15 s on one H200.", "HSE06-D3(BJ) single point in our DFT code, with a search for lower electronic states (85 atoms): 28 s on one H100.", "r²SCAN+rVV10 force constants by finite differences in our DFT code, 6 runs (60 to 85 atoms): 321 to 2,937 s each on 16 vCPUs (AMD EPYC, AMD EPYC 9755, Intel Xeon Platinum 8488C).", "r²SCAN+rVV10 force constants by finite differences in our DFT code (25 atoms): 372 s on 8 vCPUs (AMD EPYC).", "HSE06-D3(BJ) single point in our DFT code, with a search for lower electronic states (85 atoms): 1,012 s on 16 vCPUs (AMD EPYC 9755).", "ωB97M-V single point in our DFT code, with a search for lower electronic states (85 atoms): 4,196 s on 16 vCPUs (Intel Xeon 6975P-C).", "rev-vdW-DF2 single points on 3 structures in our DFT code, with a search for lower electronic states (85 atoms): 261 s on 16 vCPUs (AMD EPYC).", "RPBE single points on 3 structures in our DFT code, with a search for lower electronic states (85 atoms): 428 s on 16 vCPUs (AMD EPYC 9755).", "HSE06-D3(BJ) single points on 3 structures in our DFT code, with a search for lower electronic states (85 atoms): 77 s on one H100."]}